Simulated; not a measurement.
{"formula": "NaFeSe2", "space_group": "C2/c", "property": "effective masses", "method": {"name": "r²SCAN without spin–orbit coupling or phonons, as the bare bands' conductivity masses, averaged over each edge's carriers at 300 K", "program": "The DFT code and BoltzTraP2 26.3.1"}, "notes": ["A carrier's mass is the harmonic mean over directions.", "The distance to the next band is the least at one k-point, among the states within 0.1 eV of the edge.", "The moments are held in their order, which a real crystal may have lost at 300 K. Another order, even of nearly the same energy, can halve or double a heavy mass.", "Coordinates of k are in the reciprocal axes of the conventional cell.", "The remaining notes are on the crystal's structure and ground state.", "r²SCAN can choose the wrong magnetic order, or give one to a crystal that really has none."], "caution": "Some of these results are doubtful; see the notes after them.", "values": {"electron_mass_mₑ": 5.1, "electron_masses_by_direction_mₑ": {"at 2° from c": 3.1, "along b": 6.0, "at 2° from the normal to the bc plane": 9.7}, "electron_density_of_states_mass_mₑ": 5.5, "effective_density_of_conduction_states_at_300_K_per_cm3": 3.3e+20, "conduction_bottom_at": "zone-boundary point k = (0, 1, 0)", "distance_to_the_next_conduction_band_of_its_spin_eV": 0.06, "hole_mass_mₑ": 1.8, "hole_masses_by_direction_mₑ": {"along c": 0.76, "along b": 4.1, "normal to the bc plane": 13}, "hole_density_of_states_mass_mₑ": 5.3, "effective_density_of_valence_states_at_300_K_per_cm3": 3e+20, "valence_top_at": "near k = (0.6, 0, −0.47)", "distance_to_the_next_valence_band_of_its_spin_eV": 0.03}, "structure": {"cell": {"a": 7.98, "b": 10.158, "c": 5.809, "beta": 123.11}, "sites": [["Na", "4e", 0, 0.128, 0.25], ["Fe", "4e", 0, 0.506, 0.25], ["Se", "8f", 0.2026, 0.373, 0.1603]], "relaxed_in": "r²SCAN", "starting_structure": "a calculated one from the Alexandria database"}, "ground_state": {"method": "r²SCAN", "program": "dft", "energy_above_hull_meV_per_atom": 0, "magnetic_order": "antiferromagnetic"}, "notes_on_the_results": {"notes": ["HSE06 puts the valence top at zone-boundary point k = (0, 0, 0.5), so the holes' masses may differ from these.", "The gap of these bands, 1.14 eV, is well under HSE06's, 2.14, but HSE06 can overstate the gaps of such compounds, so either may be the nearer.", "The remaining notes are on the crystal's structure and ground state.", "Without a U, the gap in r²SCAN of a compound with moments on an open d shell can be several times too narrow."], "on_the_method": {"known_error": "We have no test on magnets or on bands as narrow as its electrons', whose masses depend strongly on the functional, and whose real carriers often hop as small polarons."}}, "run_times": {"this_property": ["r²SCAN single point with band energies, 6 runs (8 atoms, 200 k-points, spin-polarised): from 16 s (bands at 1 k-point) to 80 s (bands at 320 k-points) on 16 vCPUs (Intel Xeon), summing to 5.0 min.", "BoltzTraP2, band interpolation and Boltzmann transport (8 atoms, 12 bands, 605 irreducible k-points): 9 s on 4 vCPUs (Intel Xeon).", "Together these used 81 vCPU-minutes."]}}